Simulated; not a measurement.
{"material": "bilayer Al₂Si₄O₁₁", "family": "bilayers of layered halides, oxides and other crystals", "design": {"layer": "Al2Si4O11"}, "joint": "bilayer Al₂Si₄O₁₁", "method": "Two layers in vacuum, at 0 K, with their atoms and lattice relaxed in r²SCAN+rVV10 (PAW, 500 eV, and 700 eV for the lattice). They are also pressed up to 1.2 Å closer and relaxed again, and the lower minimum is kept. Stiffnesses are those between the layers' centres of mass, with each plane of atoms free to move as a whole, and that for shear is the mean of two directions. The parted layers keep the joint's lattice. Where a crystal has two unlike gaps that alternate, only one is calculated. Band gaps are found on a k-mesh, where any spin–orbit shift is r²SCAN's, and any shift to HSE06 is interpolated from a mesh that may be coarser. Energies and forces have no spin–orbit coupling or dipole correction. No other stacking, magnetic order or charge-density wave is sought.", "check_against_measurements": {"summary": "The gap was compared with those of 43 bulk crystals (Crystallography Open Database), 36 of them with halogens outermost. On the 40 that gave a value it was 0.02 Å too wide on average, and 0.11 Å off in a change between two of them, against 1.0 Å for predicting none. Only three had gaps under 2 Å, which came out about 0.16 Å too narrow, and without them the error is 0.09 Å against 0.46. All but one had at most 8 atoms in a layer's cell, as only half of the list does. The comparison leaves out hydroxides, which are unchecked, and five layers with pnictogens outermost that had been compared earlier, one of which was 1.1 Å wider than its bulk crystal. The stiffnesses were compared with 13 crystals' each, nearly all from a bulk crystal's elastic constants or vibrations, which needn't be a bilayer's. A change in the shear stiffness was off by a factor of 2.3, against 2.7 for predicting none, and one in the normal stiffness by a factor of 2.6, which is no better than predicting none. Without that same pnictogen the factors are 1.5 and 1.9. The work of separation is unchecked.", "properties": {"gap between the layers": {"bar": "met", "least_change_taken_as_resolved": "0.35 Å"}}, "failed": {"normal stiffness": "an error in a change of 0.96 in the logarithm, against a bar of 0.25 and 0.88 for predicting no change"}}, "start": "The layers began as they lie in a measured crystal, of space group 2 (the Crystallography Open Database's entry 9000277; Wardle and Brindley, American Mineralogist 57, 732, 1972). Their gap began at 2.71 Å. Once relaxed, they were pressed 1.2 Å closer and relaxed again, which led to the same energy, within 0.002 J/m².", "spins": "The calculation has no spin polarisation.", "k_mesh": [12, 12], "values": {"normal_stiffness_GPa_per_nm": 72.1, "breathing_mode_per_cm": 41.0, "breathing_mode_share_of_rigid_motion": 1.0, "shear_stiffness_GPa_per_nm": 24.4, "shear_modes_per_cm": [18.7, 28.1], "gap_between_outermost_nuclei_angstrom": 2.421, "nearest_atoms": "O–O", "nearest_distance_angstrom": 2.93, "work_of_separation_J_per_m2": 0.237, "rigid_pull_angstrom_and_J_per_m2": [[-0.36, 0.0849], [-0.18, 0.0165], [0.0, 0.0], [0.18, 0.0102], [0.36, 0.0323], [0.54, 0.0582], [0.72, 0.0833], [0.9, 0.106], [1.08, 0.1255]], "one_layer_as_it_lies_in_the_joint": {"method": "HSE06 without spin–orbit coupling", "band_gap_eV": 6.24}, "bilayer": {"method": "HSE06 without spin–orbit coupling", "band_gap_eV": 6.18}}, "structure_before_relaxing": {"lattice_angstrom": [[5.192, 0.0, 0.0], [-2.7057, 4.5602, 0.0], [0.0, 0.0, 30.24]], "symbols": ["Al", "Si", "Al", "Si", "O", "Si", "O", "Si", "O", "O", "O", "O", "O", "O", "O", "O", "O", "Al", "Si", "Al", "Si", "O", "Si", "O", "Si", "O", "O", "O", "O", "O", "O", "O", "O", "O"], "positions_angstrom": [[0.94, 3.639, 10.446], [3.069, 0.521, 7.773], [1.546, 0.921, 10.446], [1.927, 2.452, 13.12], [1.686, 2.371, 11.521], [-0.583, 4.039, 13.12], [2.895, 0.365, 9.371], [0.56, 2.108, 7.773], [0.8, 2.189, 9.371], [0.0, 0.0, 10.446], [-0.408, 4.195, 11.521], [0.681, 3.612, 7.128], [1.676, 1.113, 7.128], [-0.912, 1.547, 7.455], [0.811, 3.447, 13.765], [3.398, 3.013, 13.437], [1.805, 0.948, 13.765], [-0.743, 3.793, 19.794], [1.385, 0.675, 17.12], [-0.138, 1.075, 19.794], [0.243, 2.606, 22.467], [0.003, 2.525, 20.869], [-2.267, 4.193, 22.467], [1.211, 0.519, 18.719], [-1.124, 2.262, 17.12], [-0.884, 2.343, 18.719], [3.508, 0.154, 19.794], [-2.092, 4.349, 20.869], [-1.003, 3.766, 16.475], [-0.008, 1.267, 16.475], [2.596, 1.701, 16.803], [-0.873, 3.601, 23.112], [1.714, 3.167, 22.785], [0.122, 1.102, 23.112]], "layer": [0, 0, 0, 0, 0, 0, 0, 0, 0, 0, 0, 0, 0, 0, 0, 0, 0, 1, 1, 1, 1, 1, 1, 1, 1, 1, 1, 1, 1, 1, 1, 1, 1, 1]}, "structure": {"lattice_angstrom": [[5.1862, 0.0026, 0.0], [-2.7004, 4.5528, 0.0], [0.0, 0.0, 30.24]], "symbols": ["Al", "Si", "Al", "Si", "O", "Si", "O", "Si", "O", "O", "O", "O", "O", "O", "O", "O", "O", "Al", "Si", "Al", "Si", "O", "Si", "O", "Si", "O", "O", "O", "O", "O", "O", "O", "O", "O"], "positions_angstrom": [[1.079, 3.687, 10.518], [3.047, 0.551, 7.771], [1.471, 0.84, 10.52], [1.984, 2.367, 13.259], [1.631, 2.239, 11.67], [-0.488, 3.971, 13.271], [2.771, 0.31, 9.364], [0.576, 2.162, 7.772], [0.92, 2.29, 9.364], [0.033, -0.015, 10.52], [-0.218, 4.219, 11.677], [0.612, 3.644, 7.123], [1.729, 1.23, 7.123], [-0.87, 1.504, 7.525], [0.853, 3.325, 13.909], [3.451, 2.981, 13.502], [1.916, 0.881, 13.904], [-0.667, 3.868, 19.72], [1.292, 0.737, 16.969], [-0.275, 1.021, 19.722], [0.228, 2.546, 22.468], [-0.116, 2.418, 20.876], [-2.243, 4.158, 22.469], [1.022, 0.489, 18.563], [-1.18, 2.342, 16.981], [-0.827, 2.469, 18.57], [3.471, 0.17, 19.72], [-1.967, 4.398, 20.876], [-1.112, 3.827, 16.336], [-0.049, 1.383, 16.331], [2.539, 1.73, 16.738], [-0.925, 3.479, 23.117], [1.674, 3.204, 22.715], [0.192, 1.064, 23.117]], "layer": [0, 0, 0, 0, 0, 0, 0, 0, 0, 0, 0, 0, 0, 0, 0, 0, 0, 1, 1, 1, 1, 1, 1, 1, 1, 1, 1, 1, 1, 1, 1, 1, 1, 1]}, "run_times": ["r²SCAN+rVV10 relaxation of the lattice in the DFT code, 2 runs (34 atoms): 910 to 1,958 s each on 16 vCPUs (AMD EPYC).", "r²SCAN+rVV10 relaxation, 3 runs (17 to 34 atoms): 34 to 436 s each on 16 vCPUs (AMD EPYC, Intel Xeon).", "r²SCAN+rVV10 single points, 28 runs (34 atoms): 113 to 788 s each on 16 vCPUs (AMD EPYC, Intel Xeon).", "r²SCAN+rVV10 band edges, 4 runs (17 to 34 atoms): 17 to 70 s each on 16 vCPUs (AMD EPYC, Intel Xeon).", "HSE06 band edges, 2 runs (17 to 34 atoms): 310 to 1,642 s each on 16 vCPUs (AMD EPYC)."]}